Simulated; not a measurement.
{"fragment": "Al(Me-amd)(C2H5)2", "formula": "AlC8H19N2", "abbreviations": {"Me-amd": "N,N'-dimethylacetamidinate, C4H9N2"}, "face": "Al₃Sc(111)", "about": "Part of a network of reactions for the thermal atomic layer deposition of Al3Sc on itself. The slab was cut from the crystal at rev-vdW-DF2's lattice (a = 4.094 Å), and is 7.3 Å thick, with its lowest 50% of atoms held and Al and Sc outermost. In rev-vdW-DF2 it had the lowest surface energy of 9 endings of 5 low-index faces that aren't polar, each in its smallest cell, at chemical potentials midway between those of the film's equilibria with its two neighbouring solids. In rev-vdW-DF2's tests of this slab with Cl, CO and an adatom, a finer k-mesh than the energies' moved an energy of adsorption by up to 0.03 eV (2.3%), a wider cell (where the site was the same) by 0.04 eV (2.8%), and more held layers by 0.11 eV (7.6%), where the percentages are of those energies' mean size.", "method": "Plane-wave PAW DFT. rev-vdW-DF2 made the structures and vibrations, from starts that learned potentials proposed, and r²SCAN+rVV10, optB88-vdW and RPBE are single points on those structures. optB88-vdW is close kin to rev-vdW-DF2, so their agreement shows little, and RPBE has no dispersion, so it binds large fragments too weakly. A star marks what is adsorbed. Each fragment is alone in its cell on a clean face, where a film that grows is crowded and rough. Energies are electronic, with no zero-point energy unless they say so. The slab is Al84Sc28, with its lowest 56 atoms held, in a cell of 2.03 nm² by 25 Å, with a dipole correction. Its k-mesh is 2×2 shifted for structures and 2×2 shifted for energies, which are extrapolated from a Gaussian smearing of 0.2 eV. Each energy had a search for lower electronic states. rev-vdW-DF2's also tested for a magnet, and the other methods have spin only where it found one. Free molecules and solids were relaxed in rev-vdW-DF2 too, in cells and meshes of their own, and each method has one cutoff for them and the slab. Atoms count as bonded within 1.22 times the sum of their covalent radii plus 0.1 Å, and hollows of different stacking aren't told apart. Wavenumbers are with the slab held still, so by the reduced mass the stretch of a bond to one of its atoms is too low, by up to about half where that atom is much the lighter.", "search": "The learned potential PET-MAD relaxed 112 starts, which were made by docking it at random sites. It then tried 96 changes to the lowest. Another learned potential relaxed 144 more starts. DFT relaxed 4 of the proposed structures.", "known_errors": ["Against 9 binding energies of H, O and small molecules on Ru, Rh and Ir, derived from measurements, the mean absolute error was 0.33 eV (29% of the mean size) in rev-vdW-DF2, 0.49 (43%) in r²SCAN+rVV10, 0.33 (29%) in optB88-vdW and 0.29 (25%) in RPBE. In rev-vdW-DF2, all of them were too strong. RPBE's error is mostly that of NH₃ and two alkanes, which it binds too weakly or not at all. In rev-vdW-DF2, 7 differences between them of over 0.2 eV (0.61 on average) were 25% off, and 100% had the right sign. So rev-vdW-DF2 missed our pass mark (0.2 eV and 25%, with differences under 50% off and 85% right in sign). Trends between faces are barely tested. No measured case had a halogen, a precursor or a large ligand, or was on Mo or a compound.", "In all 26 whole reactions that were checked against tabulated enthalpies (of metal halides, carbonyls and RuO₄), all four methods put the way from the gaseous precursor to the film too far uphill, by a mean 1.6 to 1.9 eV a molecule (47% to 57% of the mean size). Their spread doesn't show this error, and how it's shared among the steps is unknown.", "A random 75 early fragments were searched again, about three times as hard and from another seed. In rev-vdW-DF2 that found a state over 0.1 eV lower (3% of a mean formation energy) in 6 of them, by at most 0.8 eV. The larger ones among them had had about 50 to 65 starts on PET-MAD, where later ones have 112."], "first_starts_that_became_something_else_on_PET-MAD": {"Al(Me-amd)(C2H5)* + C2H5*": 1}, "adsorption_energy_eV": {"reaction": "Al(Me-amd)(C2H5)2(g) → Al(Me-amd)(C2H5)2*", "rev-vdW-DF2": -1.44, "r²SCAN+rVV10": -1.48, "optB88-vdW": -1.53, "RPBE": 0.47, "range": "2.00 eV, 163% of their mean size (0.09 eV without RPBE)", "signs": "differ, but only by RPBE's"}, "formation_energy_eV": {"reaction": "Al(solid) + 8 CH4(g) + 2 NH3(g) → Al(Me-amd)(C2H5)2* + 9.5 H2(g)", "rev-vdW-DF2": 4.69, "r²SCAN+rVV10": 5.53, "optB88-vdW": 4.29, "RPBE": 8.03, "range": "3.74 eV, 66% of their mean size (1.24 eV without RPBE)", "signs": "agree"}, "desorption": {"about": "Whole, by detailed balance with an ideal gas, assuming that every collision sticks with no barrier, on 15 sites a nm². It may react sooner. The adsorbate's atoms vibrate harmonically on a rigid slab, with imaginary modes and those under 50 cm⁻¹ raised to that, which understates the entropy of what is loosely bound.", "°C": [200, 300, 400], "rev-vdW-DF2_zero_point_change_on_adsorbing_eV": 0.04, "free_energy_of_adsorption_at_10_Pa_eV": {"rev-vdW-DF2": [0.21, 0.55, 0.89], "r²SCAN+rVV10": [0.17, 0.51, 0.85], "optB88-vdW": [0.13, 0.47, 0.8]}, "log10_rate_constant_per_s": {"rev-vdW-DF2": [6.1, 8.6, 10.4], "r²SCAN+rVV10": [5.6, 8.3, 10.1], "optB88-vdW": [5.2, 7.9, 9.7], "range": [0.9, 0.7, 0.7]}, "unbound_at_this_structure_or_too_weakly_bound_for_a_rate_in": ["RPBE"]}, "in_rev-vdW-DF2": {"bonded": "Al to 2 Al and 1 Sc; N to 1 Al; N to 1 Sc", "bonds_to_the_slab_Å": {"Al1–Al(s)": [2.77, 3.0], "Al1–Sc(s)": [3.1], "N20–Al(s)": [2.0], "N26–Sc(s)": [2.4]}, "own_bonds_Å": {"Al1–C2": 2.02, "C2–C5": 1.53, "Al1–C9": 2.02, "C9–C12": 1.53, "C16–N20": 1.47, "N20–C21": 1.32, "C21–C22": 1.5, "Al1–N26": 2.08, "C21–N26": 1.38, "N26–C27": 1.48}, "bader_charge_e": -0.67, "bader_charges_e": {"Al1": 1.78, "C2": -0.61, "C5": 0.03, "C9": -0.63, "C12": 0.03, "C16": 0.31, "N20": -1.35, "C21": 0.98, "C22": 0.01, "N26": -1.34, "C27": 0.28}, "work_function_eV": {"clean": 4.43, "with_it": 3.79}, "d_band_centre_of_the_bonded_atoms_when_clean_eV": 1.96, "largest_move_of_a_slab_atom_Å": 0.22, "wavenumbers_cm-1": "44 53 62 74 79 93 98 116 126 132 138 148 166 187 204 217 229 229 234 255 275 310 331 338 390 428 505 510 537 545 584 605 630 802 878 897 926 934 938 980 987 997 1014 1078 1085 1092 1103 1131 1141 1156 1211 1218 1308 1317 1347 1352 1367 1385 1391 1403 1403 1410 1421 1426 1429 1435 1439 1444 1445 1458 1524 2802 2871 2875 2877 2892 2911 2935 2938 2943 2947 2955 2966 2975 2977 2987 2990 3007 3009 3085", "poses_and_their_eV_above_it_on_the_structures_mesh": [["Al to 2 Al and 1 Sc; N to 1 Al; N to 1 Sc", 0.0], ["Al to 2 Al and 1 Sc; N to 1 Sc; N to 1 Al", 0.0], ["Al to 2 Al and 1 Sc; H to 1 Sc; N to 1 Al and 1 Sc; C to 1 Al and 1 Sc; C to 1 Sc; N to 1 Al", 0.18]], "structure_Å": "Al1 0.00 0.00 2.34; C2 -1.05 -1.37 3.39; H3 -0.92 -1.03 4.44; H4 -0.58 -2.37 3.32; C5 -2.55 -1.53 3.11; H6 -3.06 -2.13 3.88; H7 -3.08 -0.57 3.02; H8 -2.69 -2.09 2.16; C9 -0.11 1.75 3.34; H10 0.35 1.53 4.32; H11 0.50 2.55 2.89; C12 -1.54 2.25 3.57; H13 -1.57 3.17 4.19; H14 -2.17 1.50 4.07; H15 -2.05 2.49 2.61; C16 1.57 -4.12 2.90; H17 1.16 -3.99 3.91; H18 0.84 -4.73 2.34; H19 2.52 -4.69 2.95; N20 1.72 -2.84 2.19; C21 2.16 -1.80 2.87; C22 2.83 -1.96 4.21; H23 3.81 -1.47 4.19; H24 2.24 -1.46 5.00; H25 2.98 -3.00 4.47; N26 2.01 -0.53 2.35; C27 2.80 0.53 3.02; H28 2.56 0.63 4.09; H29 2.58 1.49 2.54; H30 3.88 0.34 2.91; Sc(s) 2.02 -0.08 -0.01; Al(s) -0.17 1.83 -0.03; Al(s) -0.72 -1.04 -0.13; Al(s) 1.42 -2.95 0.21"}, "run_times": ["a search for a fragment's poses with the learned potential PET-MAD (142 atoms): 1,772 s on 16 vCPUs (AMD EPYC).", "relaxations with a learned potential, and not DFT (142 atoms): 39 s on one shared H100.", "rev-vdW-DF2 relaxation of a slab, 5 runs (112 to 142 atoms): 53 to 505 s each on 16 vCPUs (AMD EPYC, Intel Xeon).", "rev-vdW-DF2 single point on a slab, with a search for lower electronic states, 3 runs (112 to 142 atoms): 30 to 324 s each on 16 vCPUs (AMD EPYC).", "r²SCAN+rVV10 single point on a slab, with a search for lower electronic states, 2 runs (112 to 142 atoms): 126 to 184 s each on 16 vCPUs (AMD EPYC).", "optB88-vdW single point on a slab, with a search for lower electronic states, 2 runs (112 to 142 atoms): 43 to 75 s each on 16 vCPUs (AMD EPYC).", "RPBE single point on a slab, with a search for lower electronic states, 2 runs (112 to 142 atoms): 31 to 55 s each on 16 vCPUs (AMD EPYC).", "rev-vdW-DF2 force constants of an adsorbate by finite differences in the DFT code, 5 runs (142 atoms): 991 to 1,507 s each on 16 vCPUs (AMD EPYC)."]}